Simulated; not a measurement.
{"formula": "Li3Pt2As", "space_group": "I4_1/amd", "property": "band gap", "method": {"name": "HSE06, without phonons or spin–orbit coupling, but for the values that name the coupling", "program": "dft", "known_error": "In our tests HSE06 closed several narrow gaps, of up to 0.3 eV, and an optical one of 0.75 eV. A zero can also be false where the real crystal has a lower symmetry."}, "values": {"band_gap_eV": 0.0, "band_gap_with_spin_orbit_eV": 0.0}, "structure": {"origin_choice": 2, "cell": {"a": 3.917, "c": 21.072}, "sites": [["Li", "4a", 0, 0.75, 0.125], ["Li", "8e", 0, 0.25, 0.0401], ["Pt", "8e", 0, 0.25, 0.2046], ["As", "4b", 0, 0.25, 0.375]], "relaxed_in": "r²SCAN", "starting_structure": "a guess, made by putting other elements into another crystal's structure, and relaxing or resizing it with learned potentials"}, "ground_state": {"method": "r²SCAN", "program": "dft", "energy_above_hull_meV_per_atom": 0, "band_gap_eV": 0.0, "band_gap_with_spin_orbit_eV": 0.0, "magnetic_order": "none"}, "notes_on_the_results": {"notes": ["When HSE06 is made self-consistent with spin–orbit coupling, there is still no gap."]}, "run_times": {"this_property": ["HSE06 single point with band energies (12 atoms, 147 k-points, bands at 7 k-points): 58 s on 16 vCPUs (Intel Xeon).", "r²SCAN+SOC single point with band energies (12 atoms, 243 k-points, with a search for the band edges over many further k-points): 20 s on 16 vCPUs (Intel Xeon).", "HSE06+SOC single point with band energies (12 atoms, 147 k-points, bands at 3 k-points): 3.0 min on 32 vCPUs (Intel Xeon).", "Together these used 1.9 vCPU-hours."]}}